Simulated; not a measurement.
{"formula": "Ir7Zn5B3", "space_group": "Pmma", "property": "Bader charges", "method": {"name": "r²SCAN, with Bader's analysis of the density", "program": "our DFT code", "known_error": "In our tests on over 100 crystals, our DFT code's and VASP's mean charges of an element differed by 0.01 e in the median, and by about 0.3 e at most, in perchlorates, where our DFT code's match a calculation with all the electrons."}, "notes": ["Sites are numbered by element in the order of the structure's list, and are given only where an element's atoms differ by 0.05 e or more.", "A Bader charge is not an oxidation state: in a salt it's usually smaller, and in an alloy it also counts how the atoms share the space.", "Our own script averages the atoms' charges, and gives any maximum of the density on a bond between two like atoms of a non-metal or metalloid to those atoms.", "Electrons between the atoms, as in an electride, count as an atom's unless the density has a maximum there.", "The values leave out spin–orbit coupling."], "caution": "The crystal's structure or ground state is in some doubt; see the notes after the results.", "structure": {"cell": {"a": 11.151, "b": 2.847, "c": 11.759}, "sites": [["Ir", "2a", 0, 0, 0], ["Ir", "2e", 0.25, 0, 0.0237], ["Ir", "2e", 0.25, 0, 0.6809], ["Ir", "4i", 0.0813, 0, 0.2218], ["Ir", "4i", 0.1241, 0, 0.4628], ["Zn", "2f", 0.25, 0.5, 0.3126], ["Zn", "4j", 0.0485, 0.5, 0.6368], ["Zn", "4j", 0.1316, 0.5, 0.8459], ["B", "2f", 0.25, 0.5, 0.5371], ["B", "4j", 0.1177, 0.5, 0.0926]], "relaxed_in": "r²SCAN", "starting_structure": "a calculated one from the Materials Project"}, "values": {"mean_charges_e": {"Ir": -0.55, "Zn": 0.62, "B": 0.26}, "charges_of_unlike_sites_e": {"Ir1": -0.47, "Ir2": -0.42, "Ir3": -0.7, "Ir4": -0.59, "Ir5": -0.56, "Zn1": 0.69, "Zn2": 0.6, "Zn3": 0.61}, "mean_basin_volumes_Å3": {"Ir": 16.8, "Zn": 10.3, "B": 6.0}}, "ground_state": {"method": "r²SCAN", "program": "our DFT code", "energy_above_hull_meV_per_atom": 0, "magnetic_order": "none"}, "notes_on_the_results": {"notes": ["The remaining notes are on the crystal's structure and ground state.", "Learned potentials relaxed some other structures of this formula and put them higher, and DFT didn't calculate them, so one may still be lower."]}, "run_times": {"this_property": ["Our DFT code, r²SCAN single point with Bader charges (30 atoms, 234 k-points): 71 s on 16 vCPUs (AMD EPYC)."]}}